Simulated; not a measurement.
{"formula": "Ra2NiBr6", "space_group": "P2_1/c", "property": "orbital make-up of the electronic states", "method": {"name": "r²SCAN+U+rVV10 (U = 2.4 eV on Ni), with Löwdin's projections of the states", "program": "our DFT code", "known_error": "In our tests on eleven compounds of Cr to Ni, VASP's U, which acts on other orbitals than our DFT code's, gave the d states 1 to 9 points more of the valence edge, in one made the lowest empty state another band's, and moved the d states' centre up by up to 0.4 eV and the anion's p down by up to 0.6 in the five where those were compared, while another choice of orbitals often changes a share by 10 to 60% of itself."}, "notes": ["Our DFT code projects the states on free atoms' orbitals, made orthogonal by Löwdin's method, and our own script averages over energy, so counts and shares are approximate.", "A shell's centre is the mean energy of the middle 80% of its filled states, over all its element's atoms, and its marks are the means around their 10% and 90% points. Its count includes its share of the bonds, so a formally empty shell has one too.", "Energies are from the valence-band top, and states are counted down to −12 eV, or −17 for Br 4p. A shell may have gaps between its marks, so its centre is a mean and needn't be a level. Weight in a distant band can pull a mark far out, and the centre too.", "The U lowers the filled states of the shell that it acts on and raises the empty ones, so these figures depend on its size.", "The shares of the highest filled and the lowest empty state are means over any states that are degenerate with them. Those within 0.3 eV can differ, since a flatter band nearby can outweigh that state.", "The rest of the states lies in shells that aren't named, such as most elements' outer s, or in no orbital, as between the atoms. Most metals' empty p shells aren't projected on, so their neighbours' counts and shares take in part of that weight.", "The empty d shell of Ra is projected on for the shares, and not for the counts.", "The d shell of Ra is wide enough to take in part of the neighbours' states, so its weight in the filled states can be too high.", "These states are calculated without spin–orbit coupling, which would split Br 4p.", "The remaining notes are on the crystal's structure and ground state.", "Nearly all the compounds of Ra from which the hull is built are copies of like elements' compounds, so a missing competing phase is likelier than usual.", "In our tests on five chlorides and bromides, the gap in r²SCAN with a U was up to 1.5 eV too narrow.", "r²SCAN+U+rVV10 can choose the wrong magnetic order, or give one to a crystal that really has none."], "caution": "The crystal's structure or ground state is in some doubt; see the notes after the results.", "values": {"filled_shells": {"Ni 3d": {"electrons_per_atom": 8.3, "centre_eV": -3.3, "lower_mark_eV": -5.0, "upper_mark_eV": -1.5}, "Br 4p": {"electrons_per_atom": 5.7, "centre_eV": -1.77, "lower_mark_eV": -3.5, "upper_mark_eV": -0.6}}, "shares_within_0.3_eV_of_the_valence_band_top_percent": {"Br 4p": 89, "Ni 3d": 9, "Ra 6d": 1, "the rest": 1}, "shares_within_0.3_eV_of_the_conduction_band_bottom_percent": {"Ni 3d": 78, "Br 4p": 19, "Ra 6d": 1, "the rest": 2}, "shares_of_the_highest_filled_state_percent": {"Br 4p": 90, "Ni 3d": 10}, "shares_of_the_lowest_empty_state_percent": {"Ni 3d": 81, "Br 4p": 15, "Ra 6d": 1, "the rest": 3}}, "structure": {"cell": {"a": 7.272, "b": 7.321, "c": 12.644, "beta": 124.94}, "sites": [["Ra", "4e", 0.2615, 0.044, 0.7506], ["Ni", "2a", 0, 0, 0], ["Br", "4e", 0.1973, -0.0065, 0.2441], ["Br", "4e", 0.2339, 0.7224, 0.0221], ["Br", "4e", 0.3023, 0.2121, 0.0259]], "relaxed_in": "r²SCAN+U+rVV10 (U = 2.4 eV on Ni)", "starting_structure": "a guess, made by putting other elements into a known structure and scaling its cell"}, "ground_state": {"method": "r²SCAN+U+rVV10", "program": "our DFT code", "energy_above_hull_meV_per_atom": 13, "magnetic_order": "antiferromagnetic"}, "notes_on_the_results": {"notes": ["The remaining notes are on the crystal's structure and ground state.", "The crystal's relaxation moved far from the starting structure."]}, "run_times": {"this_property": ["Our DFT code, r²SCAN+U+rVV10 single point with density of states, 2 runs (18 atoms, 48 k-points, 384-point k-mesh for the density of states, spin-polarised): 1.9 to 6.8 min each on 16 vCPUs.", "Of these, the runs added for the analysis of the shells (methods run: r²SCAN+U+rVV10) used 31 vCPU-minutes.", "Of these, the runs added for the analysis of the band edges (methods run: r²SCAN+U+rVV10) used 1.8 vCPU-hours.", "A calculation may also rest on runs that weren't added for it."]}}